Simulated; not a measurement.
{"formula": "Ca2N2F", "space_group": "C2/c", "property": "lattice thermal conductivity", "of": {"temperature_K": 300}, "method": {"name": "the phonons' Boltzmann equation with three-phonon, four-phonon and isotope scattering but none by electrons, and wave-like tunnelling between branches, on forces from r²SCAN", "program": "The DFT code, phono3py 4.13 and FourPhonon 1.3, with our own scripts for the force constants", "known_error": "In our test on six metals, against the lattice's part in published calculations that have the electrons' scattering, three came within 15% and three were about 2 to 4 times too high, and four carbides and nitrides that we checked for their high values were 4 to 9 times too high."}, "notes": ["The crystal is taken as perfectly ordered, and any mixing of its elements on one kind of site, as in a solid solution, would usually lower the conductivity, and greatly if their masses differ widely.", "The conductivity is a mean over directions, for the perfect lattice as it is at 0 K, whether or not that survives to this temperature.", "The force constants were fitted to the forces in 142 randomly displaced supercells, without the long-range forces of Born charges, which need a gap.", "In r²SCAN the crystal has no gap, or one of under 0.1 eV. Heat that electrons carry, which is most of a good metal's, is left out, and so is their scattering of phonons. In our test, InAs, InSb and black phosphorus, whose calculated gaps are under 0.1 eV, came within 13% of their measured conductivities. Cu, TiC and θ-TaN came within 15% of the lattice's part in published calculations that have that scattering, but W was 4 times as high. Al was about 2 to 3.5 times as high as published even without it. TiN, HfN, TaC and NbC, which were checked for their high values, were 4 to 9 times as high as published lattice parts.", "The strongest bonds set the cubic forces' share, which says little of a loosely held atom.", "The carriers' medians are weighted by the heat that each mode carries, and that of the free path needn't be the product of the other two. These medians follow whichever modes still carry the heat, so more scattering can raise them.", "Branches are counted from the lowest at each wavevector.", "The phonons' mesh has 1,170 wavevectors, and a listed mode's share of the heat is that of all its equivalent wavevectors together. The modes nearest Γ also stand for the longer waves that the mesh misses, so their shares, and those of the lowest frequencies, depend on the mesh.", "Tunnelling between branches is in the conductivity, and is left out of the shares of the heat and of the medians.", "The heat capacity and the diffusivity too are the vibrations' alone.", "The supercells' electrons are smeared by 0.2 eV, which weakens any anomaly that comes from the Fermi surface.", "Wavevectors q are in the reciprocal axes of the conventional cell."], "structure": {"cell": {"a": 12.488, "b": 4.065, "c": 6.13, "beta": 108.46}, "sites": [["Ca", "8f", 0.1397, 0.1736, 0.1146], ["N", "8f", 0.2186, 0.3738, 0.516], ["F", "4e", 0, 0.9319, 0.25]], "relaxed_in": "r²SCAN", "starting_structure": "a calculated one from the Alexandria database"}, "values": {"conductivity_W_per_m_K": 7.8, "conductivity_by_axis_W_per_m_K": {"a": 6.3, "b": 7.4, "c": 9.6}, "isotopically_pure_conductivity_W_per_m_K": 7.9, "conductivity_in_100_nm_grains_W_per_m_K": 5.6, "conductivity_by_axis_within_one_100_nm_grain_W_per_m_K": {"a": 4.6, "b": 5.3, "c": 7.1}, "frequency_below_which_heat_is_carried_in_100_nm_grains_cm-1": {"50%": 102, "90%": 223}, "percent_of_heat_by_the_lowest_three_branches_in_100_nm_grains": 68, "lattice_thermal_diffusivity_mm2_per_s": 3.5, "isochoric_heat_capacity_MJ_per_m3_K": 2.26, "heat_carriers": {"median_free_path_nm": 25, "median_speed_km_per_s": 3.3, "median_lifetime_ps": 7.0, "percent_of_heat_capacity_that_carries_half_the_heat": 2.0}, "frequency_below_which_heat_is_carried_cm-1": {"50%": 88, "90%": 205}, "percent_of_heat_by_frequency_cm-1": {"0 to 25": 7, "25 to 50": 17, "50 to 75": 17, "75 to 100": 20, "100 to 125": 12, "125 to 150": 8, "150 to 175": 4, "175 to 200": 4, "200 to 225": 4, "225 to 250": 2, "over 250": 5}, "percent_of_heat_by_branch": {"1": 27, "2": 24, "3": 25, "4": 4, "5": 3, "6": 1, "7 to 30": 17}, "modes_that_carry_the_most_heat": [{"branch": 1, "at": "q = (0, 1/13, 0)", "equivalent_wavevectors": 2, "frequency_cm-1": 23, "speed_km_per_s": 3.6, "lifetime_ps": 120, "percent_of_heat": 2.0}, {"branch": 1, "at": "q = (1/5, 0, 0)", "equivalent_wavevectors": 2, "frequency_cm-1": 20, "speed_km_per_s": 3.5, "lifetime_ps": 120, "percent_of_heat": 1.5}, {"branch": 3, "at": "q = (1/5, 1/13, 0)", "equivalent_wavevectors": 4, "frequency_cm-1": 52, "speed_km_per_s": 5.9, "lifetime_ps": 22, "percent_of_heat": 1.5}, {"branch": 3, "at": "q = (1/5, 0, −1/9)", "equivalent_wavevectors": 2, "frequency_cm-1": 45, "speed_km_per_s": 6.4, "lifetime_ps": 30, "percent_of_heat": 1.4}, {"branch": 1, "at": "q = (0, 1/13, 1/9)", "equivalent_wavevectors": 4, "frequency_cm-1": 33, "speed_km_per_s": 3.6, "lifetime_ps": 51, "percent_of_heat": 1.4}, {"branch": 3, "at": "q = (0, 1/13, 0)", "equivalent_wavevectors": 2, "frequency_cm-1": 37, "speed_km_per_s": 5.8, "lifetime_ps": 30, "percent_of_heat": 1.3}, {"branch": 1, "at": "q = (0, 0, 1/9)", "equivalent_wavevectors": 2, "frequency_cm-1": 24, "speed_km_per_s": 3.8, "lifetime_ps": 72, "percent_of_heat": 1.2}, {"branch": 3, "at": "q = (1/5, 0, 0)", "equivalent_wavevectors": 2, "frequency_cm-1": 36, "speed_km_per_s": 6.5, "lifetime_ps": 27, "percent_of_heat": 1.2}], "heat_capacity_weighted_anharmonic_linewidth_percent_of_frequency": 1.4, "cubic_forces_at_classical_thermal_displacements_percent_of_harmonic": 19, "four_phonon_percent_of_heat_carrying_phonons_scattering": 8, "tunnelling_percent_of_conductivity": 3}, "ground_state": {"method": "r²SCAN", "program": "dft", "energy_above_hull_meV_per_atom": 72, "magnetic_order": "none"}, "notes_on_the_results": {"notes": ["The conductivity would be 11% higher without four-phonon scattering, and 1% lower in the relaxation-time approximation.", "Our own correction for the longest sound waves, which phono3py's mesh samples poorly, gives 9% of the conductivity.", "The grains' walls are taken to scatter every phonon. The conductivity in grains includes 0.24 W/(m K) of tunnelling, which was calculated again with the walls' scattering added to the modes' widths. The values by axis within one grain include tunnelling.", "Tunnelling isn't calculated again for the mean values without four-phonon scattering and with one isotope of each element, but is held at 0.24 W/(m K).", "By the fitted force constants, the lowest optical mode at Γ is 143 cm⁻¹, with 65% of its kinetic energy on F and 35% on Ca; and the lowest mode of the waves that double the cell, at the zone-boundary point q = (1, 0, 0), is 72 cm⁻¹, moving the atoms mostly along b, with 74% of its kinetic energy on Ca and 25% on N. A mode can be low because its atoms are heavy, so these shares needn't show which atom is held most loosely.", "A separate calculation of its harmonic spectrum, by frozen waves, found no imaginary mode at its own wavevectors."]}, "run_times": {"this_property": ["Drawing of randomly displaced supercells: 2 s on 4 vCPUs (AMD EPYC).", "r²SCAN single point, 146 runs: from 9 s (30 atoms, 36 k-points) to 54 s (50 atoms, 72 k-points) on 16 vCPUs (AMD EPYC), summing to 47 min.", "phono3py and FourPhonon, phonon Boltzmann transport with three-phonon scattering and randomly sampled four-phonon processes, after a fit of force constants to given forces (10 atoms, 1,170 three-phonon q-points): 8.3 min on 16 vCPUs (AMD EPYC).", "Together these used 15 vCPU-hours."]}}